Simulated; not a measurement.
{"formula": "ZnGeAs1.786P0.214", "space_group": "I-42d", "property": "random alloy", "of": {"alloy": "ZnGe(As1-xPx)2", "x": 0.107}, "method": {"name": "r²SCAN on a special quasirandom cell of 112 atoms, at 0 K and without the entropy of mixing; the gap is HSE06's without spin–orbit coupling, self-consistent on one k-point, plus what a dense mesh adds in the end members, and with degenerate band edges averaged", "program": "The DFT code, and icet 4.0 for the arrangement", "known_error": "In our tests on 14 alloys of tetrahedral semiconductors, the gap (with spin–orbit coupling, where that was calculated) was on average 0.2 eV narrower than the measured one (mostly at low temperature); outside the nitrides the bowing was on average 0.1 eV off, and usually too small; and six alloys' interaction parameters lay on average 0.03 eV from those fitted to phase diagrams, usually above."}, "notes": ["The distances are means over each shared site's 4 nearest atoms.", "The formation energy is relative to hcp Zn, diamond Ge, black As (not its usual form) and black P (measured enthalpies usually start from red P or else from white P, which lies higher).", "Coordinates of k are in the reciprocal axes of the conventional cell."], "values": {"band_gap_eV": 1.17, "band_gap_with_spin_orbit_eV": 1.1, "gap_type": "direct", "valence_top_at": "Γ", "conduction_bottom_at": "Γ", "gaps_to_the_conduction_edge_at_other_points_eV": {"zone-boundary point k = (0.5, 0.5, 0)": 1.37}, "bowing_at_this_x_eV": 0.14, "end_members_gaps_in_this_structure_eV": {"ZnGeAs2": 1.04, "ZnGeP2": 1.89}, "mixing_energy_meV_per_atom": 2.1, "interaction_parameter_eV_per_shared_site": 0.044, "formation_energy_eV_per_atom": -0.233, "density_g_per_cm3": 5.2, "volume_Å3_per_atom": 22.23, "volume_above_vegards_law_percent": 0.0, "mean_nearest_neighbour_distances_Å": {"Zn–As": 2.45, "Zn–P": 2.37, "Ge–As": 2.44, "Ge–P": 2.36}}, "structure": {"cell": {"a": 5.647, "c": 11.152}, "sites": [["Zn", "4a", 0, 0, 0], ["Ge", "4b", 0, 0, 0.5], [{"As": 0.893, "P": 0.107}, "8d", 0.2513, 0.25, 0.125]], "relaxed_in": "r²SCAN", "starting_structure": "one between the relaxed ZnGeAs2 and ZnGeP2, both begun in the structure of ZnGeAs2, which is a measured one from the Crystallography Open Database"}, "ground_state": {"method": "r²SCAN", "program": "dft", "energy_above_hull_meV_per_atom": 2}, "notes_on_the_results": {"notes": ["The gap with spin–orbit coupling is HSE06's, less the 0.07 eV that the coupling takes from r²SCAN's gap in this cell.", "Two conduction states at Γ cross in this series. One is zinc blende's s-like state, which is the lower of the two in ZnGeAs2. The cations' order folds the other to Γ from zinc blende's zone boundary, and it's the lower in ZnGeP2, whose least gap needn't be at Γ. This cell's edge is the s-like one, by an unfolding of its semilocal levels onto zinc blende, with the shift that HSE06 gives them in the end members. The bowing is taken between the end members' HSE06 gaps to that same state, which are 1.04 eV in ZnGeAs2 and 2.36 in ZnGeP2.", "The structure is the supercell's average, in ZnGeAs2's symmetry, and the atoms lie up to 0.12 Å from its sites. A learned potential took the relaxation's first steps, and DFT finished it."]}, "run_times": {"this_property": ["r²SCAN single point, 3 runs (8 atoms): from 9 s (75 k-points, spin-polarised) to 9 s (200 k-points) on 4 vCPUs (AMD EPYC), summing to 27 s.", "r²SCAN relaxation (8 atoms, 5×5×5 k-mesh, 5 steps): 12 s on 4 vCPUs (AMD EPYC).", "r²SCAN single point with band energies, 2 runs (8 atoms, 147 k-points): 9 s (bands at 13 k-points) and 14 s (bands at 70 k-points) on 4 vCPUs (AMD EPYC).", "The learned potential PET-MAD, first guess at the structure, which DFT may not use (8 atoms): 13 s on 4 vCPUs (Intel Xeon).", "r²SCAN single point, 4 runs (8 atoms): from 16 s to 23 s (both of those: 112 k-points) on 4 vCPUs, summing to 77 s.", "r²SCAN relaxation (8 atoms, 75 k-points, 5 steps): 12 s on 4 vCPUs (Intel Xeon).", "r²SCAN relaxation (112 atoms, 2×2×2 k-mesh, 4 steps): 3.5 min on 16 vCPUs (Intel Xeon).", "r²SCAN single point with band energies, 4 runs (8 atoms): from 8 s (14 k-points, bands at 4 k-points) to 27 s (75 k-points, bands at 62 k-points) on 4 vCPUs (Intel Xeon), summing to 58 s.", "r²SCAN single point with band energies (112 atoms, 1 k-point, bands at 3 k-points): 50 s on 16 vCPUs (Intel Xeon).", "The learned potential PET-MAD, relaxations of the shaken end members, with the choice of their supercell (112 atoms): 32 s on 4 vCPUs (Intel Xeon).", "HSE06 single point with band energies, 4 runs (8 atoms, bands at 4 k-points): from 13 s (14 k-points) to 43 s (5×5×5 k-mesh) on 16 vCPUs, summing to 1.7 min.", "icet and the learned potential PET-MAD, search for a special quasirandom structure, and its relaxation to start DFT from (112 atoms): 30 s on 4 vCPUs (Intel Xeon).", "r²SCAN+SOC single point with band energies, 2 runs (8 atoms, 14 k-points, bands at 4 k-points): 16 to 24 s each on 4 vCPUs (Intel Xeon).", "r²SCAN+SOC single point with band energies (112 atoms, 1 k-point, bands at 1 k-point): 4.0 min on 16 vCPUs (Intel Xeon).", "HSE06 single point with unfolded bands (112 atoms, 1 k-point, bands at 2 k-points): 53 min on 32 vCPUs (Intel Xeon).", "HSE06 single point with unfolded bands, 2 runs (8 atoms, 14 k-points, bands at 2 k-points): 48 s to 2.0 min each on 16 vCPUs (Intel Xeon).", "r²SCAN single point with unfolded bands, 3 runs (bands at 2 k-points): from 5 s (8 atoms, 14 k-points) to 4.2 min (112 atoms, 1 k-point) on 16 vCPUs (Intel Xeon), summing to 4.5 min.", "Together these used 33 vCPU-hours.", "Its runs, timed or not, include those on its pure end members."]}}